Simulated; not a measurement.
{"formula": "FeAs2O", "space_group": "Pmc2_1", "property": "phonon spectrum", "method": {"name": "harmonic phonons by finite displacements in r²SCAN+rVV10", "program": "Our DFT code for the forces and phonopy 4.13 for the interpolation, with our own scripts for the force constants and sums", "known_error": "In our tests of r²SCAN, 11 of 136 crystals with a measured structure had an imaginary mode, and in 7 crystals whose lowest mode was at 20i to 73i cm⁻¹, VASP's lay within 9 cm⁻¹ of it."}, "notes": ["The force constants are from frozen waves at 8 distinct wavevectors, on a superlattice that is at least 7 Å across.", "The LO–TO splitting is from Born charges and ε∞ found by perturbation theory in our DFT code with PBEsol+U, on the crystal as relaxed in PBEsol+U, with a U of 3.5 eV on Fe, so the longitudinal modes and the highest frequency are less sure than the rest.", "The optical frequencies at Γ are without the shift of the longitudinal modes.", "The zone's boundary is listed only where a wave doubles the cell.", "The dispersion's lines are in the reciprocal axes of the conventional cell, and run from Γ up to the wave that doubles the primitive cell. A point with * is interpolated, which is least sure for the lowest branches, and can make a real mode imaginary. At ζ = 0 the longitudinal modes have their shift for that direction. On a superlattice under 10 Å across, a low mode with * can be off by half or more, as one was in our test of HfVGe.", "A negative frequency is an imaginary one.", "Wavevectors q are in the reciprocal axes of the conventional cell.", "The remaining notes are on the crystal's structure and ground state.", "Without a U, the gap in r²SCAN+rVV10 of a compound with moments on an open d shell can be several times too narrow.", "r²SCAN+rVV10 can choose the wrong magnetic order, or give one to a crystal that really has none."], "caution": "Some of these results are doubtful; see the notes after them.", "values": {"has_imaginary_modes": true, "most_imaginary_frequency_cm-1": -14, "most_imaginary_at": "q = (0, 1/2, 0)", "highest_frequency_cm-1": 568, "optical_frequencies_at_gamma_cm-1": [47, 48, 50, 88, 110, 130, 154, 169, 209, 216, 229, 242, 243, 250, 260, 278, 286, 504, 511, 511, 523], "highest_longitudinal_frequency_at_gamma_cm-1": 568, "frequencies_at_zone_boundary_cm-1": {"q = (0, 1/2, 0)": [-14, 3, 41, 46, 46, 50, 86, 110, 114, 167, 174, 203, 222, 226, 242, 243, 248, 265, 285, 286, 510, 510, 512, 518], "q = (0, 1/2, 1/2)": [36, 36, 48, 48, 93, 93, 105, 105, 130, 130, 178, 178, 228, 228, 244, 244, 258, 258, 286, 286, 507, 507, 544, 544], "q = (0, 0, 1/2)": [37, 37, 49, 49, 89, 89, 105, 105, 129, 129, 179, 179, 227, 227, 244, 244, 258, 258, 285, 285, 507, 507, 549, 549], "q = (1/2, 0, 0)": [57, 68, 74, 92, 102, 114, 121, 135, 159, 170, 209, 210, 217, 232, 245, 247, 250, 254, 292, 298, 503, 503, 557, 557], "q = (1/2, 0, 1/2)": [60, 60, 73, 73, 90, 90, 103, 103, 181, 181, 217, 217, 229, 229, 245, 245, 256, 256, 298, 298, 490, 490, 546, 546], "q = (1/2, 1/2, 0)": [67, 71, 71, 81, 93, 122, 132, 135, 159, 167, 208, 210, 217, 223, 244, 249, 251, 253, 295, 300, 498, 506, 560, 562], "q = (1/2, 1/2, 1/2)": [71, 71, 78, 78, 89, 89, 90, 90, 179, 179, 217, 217, 229, 229, 245, 245, 256, 256, 300, 300, 491, 491, 548, 548]}, "dispersion_cm-1": {"(ζ, 0, 0)": {"ζ = 0": [0, 0, 0, 47, 48, 50, 88, 110, 130, 154, 169, 209, 216, 229, 242, 245, 250, 260, 278, 286, 504, 511, 523, 541], "ζ = 1/12*": [-7, 12, 36, 43, 55, 62, 105, 118, 132, 155, 168, 209, 217, 229, 243, 245, 250, 258, 276, 284, 503, 515, 522, 542], "ζ = 1/8*": [-7, 22, 42, 44, 63, 73, 119, 123, 136, 158, 167, 209, 219, 229, 243, 246, 250, 257, 273, 281, 503, 518, 521, 544], "ζ = 1/4*": [19, 49, 52, 59, 91, 104, 128, 136, 155, 165, 184, 210, 231, 232, 247, 248, 255, 257, 263, 270, 502, 512, 538, 550], "ζ = 3/8*": [44, 64, 66, 80, 97, 116, 131, 136, 157, 167, 199, 214, 222, 233, 247, 250, 251, 257, 279, 285, 502, 505, 552, 555], "ζ = 1/2": [57, 68, 74, 92, 102, 114, 121, 135, 159, 170, 209, 210, 217, 232, 245, 247, 250, 254, 292, 298, 503, 503, 557, 557]}, "(0, ζ, 0)": {"ζ = 0": [0, 0, 0, 47, 48, 50, 88, 110, 130, 155, 173, 209, 216, 229, 242, 243, 250, 265, 286, 288, 504, 511, 511, 525], "ζ = 1/8*": [-6, 5, 14, 45, 49, 51, 87, 110, 127, 157, 173, 209, 217, 229, 242, 243, 250, 265, 286, 287, 505, 510, 511, 525], "ζ = 1/4*": [-10, 9, 27, 43, 49, 51, 87, 110, 121, 163, 172, 207, 218, 228, 242, 243, 249, 265, 286, 287, 506, 510, 512, 522], "ζ = 3/8*": [-13, 7, 36, 43, 49, 50, 86, 110, 116, 166, 173, 205, 220, 227, 242, 243, 248, 265, 285, 286, 509, 510, 512, 520], "ζ = 1/2": [-14, 3, 41, 46, 46, 50, 86, 110, 114, 167, 174, 203, 222, 226, 242, 243, 248, 265, 285, 286, 510, 510, 512, 518]}, "(0, 0, ζ)": {"ζ = 0": [0, 0, 0, 47, 48, 50, 88, 110, 131, 154, 169, 212, 221, 229, 242, 243, 254, 260, 278, 288, 511, 511, 523, 568], "ζ = 1/8*": [8, 16, 30, 50, 52, 53, 89, 110, 128, 155, 168, 206, 225, 228, 243, 243, 254, 260, 279, 288, 510, 510, 525, 566], "ζ = 1/4*": [18, 31, 43, 52, 63, 71, 94, 109, 121, 155, 167, 196, 226, 229, 243, 244, 255, 260, 281, 287, 509, 509, 532, 562], "ζ = 3/8*": [29, 42, 42, 52, 76, 93, 100, 108, 115, 146, 172, 187, 225, 229, 244, 244, 257, 260, 283, 287, 507, 507, 540, 556], "ζ = 1/2": [37, 37, 49, 49, 89, 89, 105, 105, 129, 129, 179, 179, 227, 227, 244, 244, 258, 258, 285, 285, 507, 507, 549, 549]}}, "density_of_states": {"bin_width_cm-1": 40, "percent_of_modes": [5, 14, 12, 5, 9, 13, 21, 4, 0, 0, 0, 0, 8, 8, 0], "percent_imaginary": 0.2}, "mean_frequency_cm-1": null, "zero_point_energy_meV_per_atom": null, "vibrational_entropy_J_per_K_mol_atoms": null, "isochoric_heat_capacity_J_per_K_mol_atoms": null}, "structure": {"cell": {"a": 3.502, "b": 7.397, "c": 5.887}, "sites": [["Fe", "2a", 0, 0.1706, 0], ["As", "2a", 0, 0.1649, 0.4225], ["As", "2b", 0.5, 0.3431, 0.6026], ["O", "2b", 0.5, 0.2324, 0.8877]], "relaxed_in": "r²SCAN+rVV10", "starting_structure": "a calculated one from the Open Quantum Materials Database"}, "ground_state": {"method": "r²SCAN+rVV10", "program": "our DFT code", "energy_above_hull_meV_per_atom": 327, "magnetic_order": "antiferromagnetic"}, "notes_on_the_results": {"notes": ["There are imaginary modes at 1 of the 8 wavevectors that were calculated. The lowest calculated mode is 14i cm⁻¹ at q = (0, 1/2, 0). It has 65% of its kinetic energy on As and 27% on Fe, and moves the atoms mostly along a. So the crystal would probably distort at 0 K, unless zero-point motion prevents it. Heat can make such a structure stable, which harmonic phonons can't show.", "The sums over the modes don't count as values, since they need every mode to be real. With every imaginary mode, which is 0.2% of all, taken as a real one of the same size, the sums over the zone give a mean frequency of 227 cm⁻¹, a zero-point energy of 42.2 meV per atom, and at 298 K an entropy of 31.0 and a heat capacity of 22.0 J/(K·mol of atoms). The lowest gap in the spectrum runs from 234 to 242 cm⁻¹.", "The forces are those of its calculated antiferromagnetic order at 0 K."]}, "run_times": {"this_property": ["Our DFT code, r²SCAN+rVV10 single point, 65 runs (spin-polarised): from 30 s (16 atoms, 192 k-points) to 1.7 min (32 atoms, 96 k-points) on 16 vCPUs (AMD EPYC), summing to 83 min.", "Our DFT code, PBEsol+U single point, 4 runs (16 atoms, spin-polarised): from 10 s (16 k-points, light settings) to 17 s (36 k-points) on 4 vCPUs (AMD EPYC), summing to 50 s.", "Our DFT code, PBEsol+U search for the lowest filling of the orbitals, 2 runs (16 atoms, 12 k-points, spin-polarised, light settings): 13 to 39 s each on 4 vCPUs (AMD EPYC).", "Our DFT code, PBEsol+U relaxation, 2 runs (16 atoms, spin-polarised): 14 s (120 k-points, 2 steps) and 28 s (75 k-points, 10 steps) on 16 vCPUs (AMD EPYC).", "Our DFT code, PBEsol+U single point with band energies, 3 runs (16 atoms, 120 k-points, spin-polarised): from 16 s (bands at 15 k-points) to 22 s (bands at 51 k-points) on 16 vCPUs (AMD EPYC), summing to 58 s.", "Our DFT code, PBEsol+U DFPT permittivity and Born charges with their ground state (16 atoms, 80 k-points, 252-point k-mesh for the density and further k-points of its own for the field's response, spin-polarised): 2.5 min on 32 vCPUs (AMD EPYC).", "phonopy, phonon spectrum and thermal properties from given force constants (8 atoms): 2 s on 4 vCPUs (AMD EPYC).", "phonopy, phonon density of states from given force constants (8 atoms): 2 s on 4 vCPUs (AMD EPYC).", "phonopy, phonon dispersion from given force constants (8 atoms): 2 s on 4 vCPUs (AMD EPYC).", "Together these used 24 vCPU-hours."]}}